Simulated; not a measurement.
{"formula": "CaPd2P2", "space_group": "P4/mmm", "property": "Bader charges", "method": {"name": "r²SCAN, with Bader's analysis of the density", "program": "our DFT code", "known_error": "In our tests on over 100 crystals, our DFT code's and VASP's mean charges of an element differed by 0.01 e in the median, and by about 0.3 e at most, in perchlorates, where our DFT code's match a calculation with all the electrons."}, "notes": ["A Bader charge is not an oxidation state: in a salt it's usually smaller, and in an alloy it also counts how the atoms share the space.", "Our own script averages the atoms' charges, and gives any maximum of the density on a bond between two like atoms of a non-metal or metalloid to those atoms.", "Electrons between the atoms, as in an electride, count as an atom's unless the density has a maximum there."], "caution": "The crystal's structure or ground state is in some doubt; see the notes after the results.", "values": {"mean_charges_e": {"Ca": 1.45, "Pd": -0.22, "P": -0.51}, "mean_basin_volumes_Å3": {"Ca": 12.9, "Pd": 17.9, "P": 17.8}}, "structure": {"cell": {"a": 4.103, "c": 5.009}, "sites": [["Ca", "1a", 0, 0, 0], ["Pd", "2e", 0, 0.5, 0.5], ["P", "2h", 0.5, 0.5, 0.2198]], "relaxed_in": "r²SCAN", "starting_structure": "a calculated one from the Alexandria database"}, "ground_state": {"method": "r²SCAN", "program": "our DFT code", "energy_above_hull_meV_per_atom": 39, "magnetic_order": "none"}, "notes_on_the_results": {"notes": ["The remaining notes are on the crystal's structure and ground state.", "The crystal lies 39 meV per atom above another structure of this formula, one from the Materials Project in space group I4/mmm."]}, "run_times": {"this_property": ["Our DFT code, r²SCAN single point with Bader charges (5 atoms, 1,000 k-points): 10 s on 4 vCPUs (AMD EPYC)."]}}